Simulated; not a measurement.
{"material": "amorphous SiO₂/largely crystalline HfO₂ with an oxide layer of 75% Li and 25% Ta", "family": "dipole layers between amorphous silica and largely crystalline hafnia", "design": {"dopant": "Ta", "codopant": "Li", "share": 75}, "added_cations_1e14_per_cm2": {"Li": 5.44, "Ta": 1.81}, "method": "Learned potentials made this structure. NEP89 quenched the two films, and PET-MAD relaxed them, and then, with every mass set to 25 u, melted the middle of the stack at 5000 K, held it at 3200 K for 4.5 ps, cooled it to 1400 K in 9 ps and then to 100 K, and relaxed it. r²SCAN at 500 eV (PAW, Γ point, dipole correction) then relaxed it for up to 12 steps, towards 0.12 eV/Å. Atoms tagged 0 stayed where the potentials put them, and those tagged 2 moved as one body. The undoped stacks' and crystalline oxides' values were calculated beforehand in the DFT code, with the same PAW files. A threshold shift is the vacuum step of a blank, which is the same stack with a layer of HfO₂, less this stack's.", "check_against_measurements": "This method missed its check: for six elements, differences between mean shifts were 0.32 V off, where 0.25 was allowed and predicting no change gives 0.44. That supports a large change's direction, and not its size. The other quantities are unchecked. No measured shift was compared for Li.", "limits": "There is no silicon channel, gate metal or fixed charge, and the layer was put at the interface by hand. The potentials have no explicit long-range electrostatics. PET-MAD's energies favour large dipoles more than r²SCAN's do, so it probably exaggerates differences between layers. The slab's free faces can set its gap. The melt's height is fixed by an assumed volume for each oxide, which the added thickness mostly repeats.", "note": "This is one small glass. Its step scatters from glass to glass by 0.6 to 1.2 V, depending on the layer, so only the mean of many is a prediction. A state's shares are as the DFT code divides it among the atoms, and another division would give other shares.", "zero_of_the_shifts": "The blank only adds HfO₂ to HfO₂, which should shift nothing, yet its vacuum step lies 0.26 ± 0.05 V from that of the stack with no layer, for an unknown cause. So the zero of these shifts is unsure by about that much, and those from the blank were mostly more negative than the measured ones.", "threshold_shift_of_all_cells_V": {"mean": -0.899, "standard_error": 0.077, "cells": 127, "mean_from_the_stack_with_no_layer": -0.644}, "r2SCAN": {"vacuum_step_hafnia_less_silica_eV": 0.223, "slab_gap_eV": 3.538, "highest_filled_state_shares": {"O": 0.95, "Si": 0.0, "Hf": 0.05, "Li": 0.0, "Ta": 0.0}, "lowest_empty_state_shares": {"O": 0.33, "Si": 0.01, "Hf": 0.1, "Li": 0.01, "Ta": 0.55}, "threshold_shift_V": -1.782, "largest_force_left_eV_per_angstrom": 0.113, "dopants": {"Li": {"effective_coordination_number": 3.55, "oxygen_bond_angstrom": 2.027, "share_of_its_oxygens_on_Si": 0.43, "share_of_its_oxygens_on_Hf": 0.7}, "Ta": {"effective_coordination_number": 4.31, "oxygen_bond_angstrom": 1.885, "share_of_its_oxygens_on_Si": 0.11, "share_of_its_oxygens_on_Hf": 0.89}}, "Si_O_Si_bridges": 43, "oxygens_on_one_Si": 11, "O_O_bonds": 0}, "structure_from_the_learned_potentials": {"cell_angstrom": [10.5, 10.5, 28.0], "elements": "O O Si O O O O Si Si O O Si O O O Si O O Si Si Si O O Si O O O Si O O Si Si O O O O O Si Si O O O Si Si O O Si O O Si O O O O O O O O O Si O Si Si O O O O Si Si O O Si O Hf O Hf O Hf Hf O O Hf Hf O O O O Hf O O O O O O O Hf O Hf O Hf O Hf O O Hf O O Hf O O O Hf O Hf O O O O O Hf O O O Hf O O O O Hf Hf O Hf Hf Hf O O O Hf O O O O O Hf O Li O O Li Li Ta O Li Li O O Ta Li O O", "tags": "0111010001010011100100100000110011000100101011101110101000011010111101111122111211212222112221121111121221112222222211111211121212211212222112221111111111111111", "positions_angstrom": [[2.293, 9.936, 7.153], [6.33, 9.266, 10.394], [3.698, 7.521, 11.583], [4.04, 6.699, 10.204], [10.026, 10.475, 7.359], [8.836, 8.897, 10.042], [7.614, 9.796, 6.05], [3.198, 8.731, 6.559], [0.568, 2.601, 8.626], [3.463, 1.394, 15.057], [9.346, 1.275, 5.262], [4.46, 10.434, 11.818], [1.461, 1.271, 8.634], [9.196, 4.045, 5.393], [4.221, 3.859, 16.117], [6.854, 5.426, 9.603], [7.717, 8.414, 12.466], [6.15, 9.936, 8.205], [1.002, 10.329, 8.053], [5.048, 6.67, 14.246], [3.392, 6.002, 7.435], [3.493, 7.612, 7.712], [10.057, 4.056, 19.067], [0.441, 7.893, 5.759], [5.853, 1.203, 6.244], [0.282, 7.858, 7.4], [1.754, 5.787, 7.502], [6.083, 5.442, 6.701], [7.369, 6.739, 10.395], [5.514, 10.183, 13.002], [0.398, 6.431, 8.211], [9.341, 2.633, 6.182], [7.856, 4.139, 9.521], [3.052, 4.359, 11.055], [2.081, 8.043, 5.487], [0.166, 2.857, 7.084], [4.703, 9.292, 6.077], [4.085, 5.052, 10.011], [6.062, 10.117, 6.589], [10.09, 9.16, 5.178], [8.584, 2.919, 11.764], [6.029, 2.026, 8.704], [1.446, 3.987, 11.051], [9.2, 10.286, 5.953], [0.85, 9.517, 9.496], [1.236, 3.819, 9.438], [10.236, 9.311, 10.704], [9.614, 5.577, 7.615], [10.322, 0.168, 11.564], [3.018, 4.696, 15.424], [9.722, 2.305, 9.458], [6.267, 6.156, 8.144], [3.621, 6.157, 14.949], [4.55, 5.86, 6.234], [4.917, 0.768, 10.504], [10.116, 6.56, 5.247], [7.469, 5.895, 5.928], [5.995, 3.833, 6.705], [8.076, 2.392, 7.162], [6.235, 0.525, 9.565], [3.711, 9.074, 11.233], [9.087, 5.544, 6.038], [8.317, 2.661, 10.184], [3.85, 4.76, 8.405], [2.257, 6.986, 12.011], [0.528, 5.162, 11.736], [5.604, 4.713, 10.373], [0.817, 6.722, 11.362], [6.465, 2.39, 7.187], [7.613, 1.156, 10.237], [0.658, 6.651, 9.742], [7.539, 8.326, 10.87], [6.931, 4.245, 16.542], [9.771, 1.536, 15.992], [4.676, 0.532, 20.813], [8.168, 1.794, 22.392], [8.314, 8.343, 15.383], [2.346, 2.035, 13.588], [9.585, 1.57, 12.848], [6.414, 2.945, 22.821], [5.18, 2.451, 17.978], [3.844, 1.263, 18.958], [9.914, 4.379, 21.29], [2.248, 3.976, 14.222], [4.676, 5.782, 20.807], [9.921, 0.503, 22.766], [1.165, 0.537, 20.808], [4.67, 7.041, 22.389], [0.018, 8.056, 11.738], [5.776, 8.694, 18.259], [9.924, 8.194, 22.819], [8.172, 8.51, 21.006], [4.673, 8.508, 21.0], [3.018, 9.919, 19.258], [8.555, 2.152, 17.499], [4.669, 1.794, 22.392], [6.509, 4.528, 19.129], [2.314, 7.177, 16.881], [3.131, 0.792, 12.262], [7.383, 4.081, 14.646], [1.961, 1.718, 18.458], [1.166, 1.794, 22.391], [8.914, 5.914, 17.375], [1.165, 3.261, 20.999], [1.168, 7.045, 22.386], [9.015, 5.519, 14.598], [4.26, 0.316, 17.249], [7.143, 9.475, 14.051], [6.425, 0.503, 22.764], [4.668, 3.256, 20.997], [2.918, 5.752, 22.751], [9.921, 9.631, 21.292], [8.164, 5.787, 20.809], [2.917, 4.375, 21.287], [8.166, 3.26, 21.001], [1.16, 5.785, 20.806], [0.666, 1.286, 14.185], [1.138, 2.636, 11.874], [0.661, 7.173, 15.636], [5.167, 1.835, 15.961], [4.126, 6.429, 17.747], [2.918, 8.192, 22.817], [0.448, 3.033, 16.468], [4.805, 4.568, 18.044], [3.118, 4.062, 19.053], [6.419, 5.752, 22.765], [9.792, 9.911, 19.226], [6.418, 8.193, 22.822], [1.271, 3.596, 18.182], [6.424, 9.627, 21.295], [8.176, 0.536, 20.81], [1.057, 10.058, 18.539], [8.215, 4.146, 18.123], [6.417, 4.378, 21.291], [6.091, 5.486, 14.098], [9.916, 2.946, 22.819], [2.918, 0.502, 22.759], [8.17, 7.042, 22.393], [2.917, 2.943, 22.817], [5.647, 7.957, 15.078], [3.273, 8.753, 16.149], [1.171, 8.511, 20.995], [9.915, 5.753, 22.761], [2.922, 9.627, 21.292], [6.224, 10.459, 15.775], [1.683, 0.786, 10.886], [6.248, 2.494, 14.473], [2.01, 5.047, 16.687], [4.783, 7.399, 19.319], [2.312, 10.467, 15.819], [5.1, 9.148, 16.664], [0.518, 0.14, 16.692], [0.083, 4.19, 14.78], [5.284, 8.277, 9.063], [1.327, 8.116, 18.178], [8.566, 0.387, 14.083], [9.34, 6.866, 15.812], [8.585, 0.816, 18.998], [4.723, 7.191, 12.756], [9.139, 2.9, 14.467]]}, "structure_after_r2SCAN": {"cell_angstrom": [10.5, 10.5, 28.0], "elements": "O O Si O O O O Si Si O O Si O O O Si O O Si Si Si O O Si O O O Si O O Si Si O O O O O Si Si O O O Si Si O O Si O O Si O O O O O O O O O Si O Si Si O O O O Si Si O O Si O Hf O Hf O Hf Hf O O Hf Hf O O O O Hf O O O O O O O Hf O Hf O Hf O Hf O O Hf O O Hf O O O Hf O Hf O O O O O Hf O O O Hf O O O O Hf Hf O Hf Hf Hf O O O Hf O O O O O Hf O Li O O Li Li Ta O Li Li O O Ta Li O O", "tags": "0111010001010011100100100000110011000100101011101110101000011010111101111122111211212222112221121111121221112222222211111211121212211212222112221111111111111111", "positions_angstrom": [[2.293, 9.936, 7.153], [6.393, 9.272, 10.377], [3.75, 7.507, 11.576], [4.08, 6.7, 10.183], [10.026, 10.475, 7.359], [8.892, 8.878, 10.018], [7.614, 9.796, 6.05], [3.198, 8.731, 6.559], [0.568, 2.601, 8.626], [3.589, 1.41, 15.021], [9.346, 1.275, 5.262], [4.51, 10.413, 11.816], [1.461, 1.271, 8.634], [9.196, 4.045, 5.393], [4.391, 3.868, 16.07], [6.88, 5.425, 9.595], [7.786, 8.375, 12.432], [6.15, 9.936, 8.205], [1.002, 10.329, 8.053], [5.17, 6.66, 14.206], [3.392, 6.002, 7.435], [3.493, 7.612, 7.712], [10.227, 4.056, 19.038], [0.441, 7.893, 5.759], [5.853, 1.203, 6.244], [0.282, 7.858, 7.4], [1.754, 5.787, 7.502], [6.083, 5.442, 6.701], [7.412, 6.734, 10.369], [5.582, 10.149, 12.974], [0.398, 6.431, 8.211], [9.341, 2.633, 6.182], [7.878, 4.135, 9.516], [3.083, 4.365, 11.04], [2.081, 8.043, 5.487], [0.166, 2.857, 7.084], [4.703, 9.292, 6.077], [4.115, 5.055, 10.001], [6.062, 10.117, 6.589], [10.09, 9.16, 5.178], [8.627, 2.928, 11.775], [6.029, 2.026, 8.704], [1.482, 3.985, 11.045], [9.2, 10.286, 5.953], [0.89, 9.498, 9.478], [1.243, 3.818, 9.434], [10.281, 9.312, 10.693], [9.614, 5.577, 7.615], [10.372, 0.18, 11.524], [3.167, 4.689, 15.398], [9.727, 2.303, 9.45], [6.267, 6.156, 8.144], [3.749, 6.152, 14.91], [4.55, 5.86, 6.234], [4.946, 0.752, 10.497], [10.116, 6.56, 5.247], [7.469, 5.895, 5.928], [5.995, 3.833, 6.705], [8.076, 2.392, 7.162], [6.264, 0.517, 9.566], [3.769, 9.055, 11.21], [9.087, 5.544, 6.038], [8.34, 2.667, 10.202], [3.85, 4.76, 8.405], [2.305, 6.976, 11.996], [0.568, 5.162, 11.73], [5.63, 4.709, 10.363], [0.858, 6.722, 11.358], [6.465, 2.39, 7.187], [7.635, 1.168, 10.227], [0.673, 6.647, 9.739], [7.591, 8.316, 10.844], [7.144, 4.227, 16.485], [9.944, 1.555, 16.013], [4.861, 0.524, 20.774], [8.353, 1.786, 22.353], [8.435, 8.332, 15.338], [2.43, 2.025, 13.587], [9.662, 1.57, 12.854], [6.599, 2.937, 22.782], [5.329, 2.459, 17.93], [4.018, 1.254, 18.932], [10.099, 4.372, 21.25], [2.38, 3.967, 14.204], [4.86, 5.774, 20.768], [10.106, 0.496, 22.727], [1.349, 0.53, 20.769], [4.855, 7.034, 22.35], [0.082, 8.068, 11.734], [5.952, 8.713, 18.232], [10.108, 8.187, 22.78], [8.356, 8.502, 20.966], [4.857, 8.501, 20.961], [3.203, 9.915, 19.214], [8.734, 2.148, 17.506], [4.853, 1.786, 22.353], [6.67, 4.526, 19.08], [2.464, 7.182, 16.837], [3.183, 0.765, 12.261], [7.526, 4.077, 14.582], [2.146, 1.726, 18.418], [1.35, 1.787, 22.352], [9.091, 5.92, 17.325], [1.35, 3.254, 20.96], [1.352, 7.037, 22.346], [9.166, 5.521, 14.548], [4.411, 0.321, 17.209], [7.239, 9.444, 14.021], [6.609, 0.496, 22.724], [4.852, 3.248, 20.958], [3.102, 5.744, 22.712], [10.105, 9.624, 21.253], [8.348, 5.78, 20.769], [3.101, 4.367, 21.248], [8.35, 3.253, 20.962], [1.344, 5.777, 20.766], [0.762, 1.251, 14.161], [1.206, 2.628, 11.86], [0.816, 7.16, 15.585], [5.303, 1.838, 15.921], [4.302, 6.45, 17.687], [3.103, 8.184, 22.778], [0.618, 3.043, 16.461], [4.964, 4.576, 18.012], [3.291, 4.083, 19.025], [6.603, 5.744, 22.726], [9.972, 9.911, 19.184], [6.603, 8.186, 22.783], [1.45, 3.601, 18.183], [6.608, 9.62, 21.256], [8.361, 0.529, 20.771], [1.233, 10.06, 18.51], [8.387, 4.159, 18.101], [6.601, 4.371, 21.252], [6.217, 5.481, 14.043], [10.1, 2.938, 22.78], [3.103, 0.495, 22.72], [8.354, 7.034, 22.354], [3.102, 2.936, 22.778], [5.767, 7.939, 15.039], [3.416, 8.76, 16.111], [1.355, 8.504, 20.956], [10.099, 5.746, 22.722], [3.106, 9.62, 21.253], [6.35, 10.447, 15.724], [1.734, 0.797, 10.889], [6.387, 2.497, 14.43], [2.178, 5.04, 16.671], [4.956, 7.412, 19.283], [2.468, 10.452, 15.785], [5.242, 9.144, 16.645], [0.703, 0.152, 16.667], [0.221, 4.2, 14.8], [5.259, 8.304, 9.12], [1.487, 8.111, 18.138], [8.63, 0.361, 14.0], [9.491, 6.866, 15.762], [8.754, 0.799, 18.968], [4.8, 7.17, 12.718], [9.282, 2.887, 14.472]]}, "run_times": ["melt and quench of 2 cells with the learned potential PET-MAD, 64 runs (160 atoms): 2,686 to 5,239 s each on 4 vCPUs (AMD EPYC, Intel Xeon).", "r²SCAN relaxation, 127 runs (160 atoms): 99 to 911 s each on 16 vCPUs (AMD EPYC, Intel Xeon).", "HSE06 single point, 3 runs (160 atoms): 622 to 738 s each on 16 vCPUs (Intel Xeon)."]}